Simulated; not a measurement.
{"formula": "MgV2O6", "space_group": "C2/m", "property": "relaxed structure and ground state", "method": {"name": "PBEsol", "program": "dft", "in_general": "The crystal is relaxed with density functional theory in a plane-wave PAW code, using PBEsol, a GGA functional, with spin. DFT starts from a learned potential's guess (PET-MAD or PET-OMat) where that lies near the starting structure, and from the starting structure too where the guess goes far. A few collinear magnetic orders are tried wherever a moment survives, and the relaxation keeps the starting symmetry unless such an order lowers it. All this is at 0 K, for perfectly ordered crystals, without zero-point energy, spin–orbit coupling, a Hubbard U or long-range dispersion forces."}, "values": {"volume_Å3_per_atom": 11.02, "density_g_per_cm3": 3.72, "formation_energy_eV_per_atom": -2.494, "band_gap_eV": 2.61, "least_direct_gap_eV": 2.62, "magnetic_order": "none"}, "structure": {"cell": {"a": 9.277, "b": 3.461, "c": 6.706, "beta": 112.92}, "sites": [["Mg", "2a", 0, 0, 0], ["V", "4i", 0.19, 0, 0.6521], ["O", "4i", 0.0343, 0, 0.718], ["O", "4i", 0.3091, 0, 0.438], ["O", "4i", 0.3465, 0, 0.886]], "relaxed_in": "PBEsol", "starting_structure": "a measured one from the Crystallography Open Database", "before_relaxation": {"space_group": "C2/m", "cell": {"a": 9.279, "b": 3.502, "c": 6.731, "beta": 111.77}, "sites": [["Mg", "2a", 0, 0, 0], ["V", "4i", 0.1949, 0, 0.6564], ["O", "4i", 0.0393, 0, 0.7236], ["O", "4i", 0.307, 0, 0.4348], ["O", "4i", 0.3483, 0, 0.8867]]}}, "measured": ["Measured at an unlisted temperature: a = 9.279 Å, b = 3.502 Å, c = 6.731 Å and β = 111.77° (Ng and Calvo, Canadian Journal of Chemistry 50, 3619, 1972; COD 1522587). The relaxed volume is 2.4% smaller. In the measured cell, the relaxed fractional coordinates put every atom within 0.05 Å of its measured place."], "notes_on_the_results": {"notes": ["Relaxed MgV₂O₆: space group C2/m, 9 atoms in the primitive cell, 11.02 Å³ per atom, 3.72 g/cm³", "Neighbours: Mg has 6 O (2 at 2.04 and 4 at 2.18 Å) [MgO₆ octahedron, angles 75 to 105°]. V has 5 O (2 at 1.67, 2 at 1.83 and 1 at 2.13 Å) [distorted VO₅ square pyramid; 1 more O at 2.54 Å]. O1 has 1 V at 1.67 Å and 1 Mg at 2.04 Å. O2 has 3 V (2 at 1.83 and 1 at 2.13 Å, the nearest two 141° apart). O3 has 1 V at 1.67 Å and 2 Mg at 2.18 Å. The shortest V–V distance is 3.19 Å, Mg–V 3.39 Å and Mg–Mg 3.46 Å.", "DFT ends in this structure from the starting structure.", "Formation energy: −2.494 eV per atom, from hcp Mg (space group P6_3/mmc), bcc V (space group Im-3m) and O₂ molecules.", "Magnetism: no moments survive from a start with parallel spins.", "Band gap (PBEsol): 2.61 eV, indirect, from the zone-boundary point k = (0.5, 0.5, −0.5) to a point near k = (0.56, 0.38, −0.57). At their nearest, the two edges' k-points lie 0.23 Å⁻¹ apart. The least direct gap is 2.62 eV, at a point near k = (0.52, 0.38, −0.62). Here k is in the reciprocal axes of the conventional cell."]}, "run_times": {"this_calculation": ["PBEsol single point, 4 runs (9 atoms): from 6 s (80 k-points, spin-polarised) to 8 s (450 k-points) on 4 vCPUs (AMD EPYC), summing to 27 s.", "PBEsol relaxation, 3 runs (9 atoms): from 5 s (72 k-points, 5 steps) to 9 s (80 k-points, 11 steps) on 4 vCPUs (AMD EPYC), summing to 21 s.", "PBEsol single point with band energies, 4 runs (9 atoms, 108 k-points): from 5 s (bands at 97 k-points) to 6 s (bands at 60 k-points) on 4 vCPUs (AMD EPYC), summing to 22 s.", "Together these used 4.7 vCPU-minutes."]}}